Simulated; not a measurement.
{"formula": "Ho5Co2Bi", "space_group": "I4/mcm", "property": "orbital make-up of the electronic states", "method": {"name": "r²SCAN, with Löwdin's projections of the states", "program": "our DFT code", "known_error": "In our tests on 61 crystals, our DFT code and VASP agreed within 0.05 eV on a centre and 1 point on a share nine times in ten, but another choice of orbitals often changes a share by 10 to 60% of itself, and typically moves a centre by 0.1 eV, or by 0.3 for an early metal's d and 0.7 for a metal's p."}, "notes": ["Our DFT code projects the states on free atoms' orbitals, made orthogonal by Löwdin's method, and our own script averages over energy, so counts and shares are approximate.", "A shell's centre is the mean energy of the middle 80% of its filled states, over all its element's atoms, and its marks are the means around their 10% and 90% points. Its count includes its share of the bonds, so a formally empty shell has one too.", "Energies are from the Fermi level, and states are counted down to −12 eV, or −17 for Ho 5d, Bi 6s and Bi 6p. A shell may have gaps between its marks, so its centre is a mean and needn't be a level. Weight in a distant band can pull a mark far out, and the centre too.", "Densities of states are of both spins, and are converged to about 5%, except beside narrow peaks and in dips. Those at the Fermi level are averaged over about 0.1 eV, so beside a steep edge they take in its tail.", "The rest of the states lies in shells that aren't named, such as most elements' outer s, or in no orbital, as between the atoms. Most metals' empty p shells aren't projected on, so their neighbours' counts and shares take in part of that weight.", "The d shell of Ho is wide enough to take in part of the neighbours' states, so its weight in the filled states and at the Fermi level can be too high.", "These states are calculated without spin–orbit coupling, which would split Bi 6p.", "The remaining notes are on the crystal's structure and ground state.", "Ho is calculated as trivalent, with its 4f electrons held in the core, so their moment and levels are left out. Its PAW file is pslibrary's, regenerated with an added f projector that was set by agreement with VASP.", "r²SCAN puts the magnetic metals Cr, Fe and Co too low in energy beside many of their compounds, so one that has been made can seem unstable, most of all where that element is among its competing phases.", "The ground state's values with spin–orbit coupling are our DFT code's without it, plus the changes that VASP finds in r²SCAN, since our DFT code can't add it with our PAW files that hold 4f electrons in the core.", "r²SCAN can give a metal moments that are too large, or that the real one lacks, and can choose the wrong order."], "caution": "The crystal's structure or ground state is in some doubt; see the notes after the results.", "structure": {"cell": {"a": 7.655, "c": 13.257}, "sites": [["Ho", "4c", 0, 0, 0], ["Ho", "16l", 0.1547, 0.6547, 0.1317], ["Co", "8h", 0.3632, 0.8632, 0], ["Bi", "4a", 0, 0, 0.25]], "relaxed_in": "r²SCAN", "starting_structure": "a calculated one from the Materials Project"}, "values": {"filled_shells": {"Ho 5d": {"electrons_per_atom": 2.1, "centre_eV": -1.73, "lower_mark_eV": -3.7, "upper_mark_eV": -0.3}, "Co 3d": {"electrons_per_atom": 7.9, "centre_eV": -1.69, "lower_mark_eV": -2.5, "upper_mark_eV": -0.7}, "Bi 6s": {"electrons_per_atom": 1.6, "centre_eV": -11.41, "lower_mark_eV": -11.5, "upper_mark_eV": -9.8}, "Bi 6p": {"electrons_per_atom": 3.8, "centre_eV": -3.0, "lower_mark_eV": -4.3, "upper_mark_eV": -1.1}}, "states_at_the_fermi_level_per_eV_per_atom": 0.59, "mean_states_per_eV_per_atom_in_ranges_from_the_fermi_level": {"−1.5 to 0 eV": 1.09, "−0.3 to 0 eV": 0.82, "0 to 0.3 eV": 0.66, "0 to 1.5 eV": 0.92}, "shares_at_the_fermi_level_percent": {"Ho 5d": 62, "Co 3d": 20, "Bi 6p": 3, "the rest": 15}, "states_at_the_fermi_level_per_eV_per_atom_of_its_element": {"Ho 5d": 0.58, "Co 3d": 0.47, "Bi 6s": 0.01, "Bi 6p": 0.15}}, "ground_state": {"method": "r²SCAN", "program": "our DFT code", "energy_above_hull_meV_per_atom": 51, "magnetic_order_without_4f_moments": "antiferromagnetic"}, "notes_on_the_results": {"notes": ["Within 1.5 eV of the Fermi level the density of states, per eV and atom and averaged over about 0.1 eV, is highest (1.75) at −1.10 eV. It stays above half of that from −2.68 to −0.73 eV, which reaches beyond those 1.5 eV. Within 1.5 eV of the Fermi level it is lowest (0.54) at +0.05 eV.", "The remaining notes are on the crystal's structure and ground state.", "In its magnetic order, a distortion shifts atoms by up to 0.01 Å, which is averaged out in the structure that is given."]}, "run_times": {"this_property": ["Our DFT code, r²SCAN single point with density of states (32 atoms, 100 k-points, 384-point k-mesh for the density of states, spin-polarised): 7.6 min on 16 vCPUs (AMD EPYC)."]}}